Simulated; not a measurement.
{"formula": "PuNi5", "space_group": "P6/mmm", "property": "electric field gradients and quadrupole couplings", "method": {"name": "r²SCAN", "program": "our DFT code", "known_error": "In our tests on 74 crystals, none a known magnet or with a U, 83 quadrupole couplings lay typically 10% from the measured ones, but small ones can be far off, and in four salts with nearly degenerate d orbitals Fe's Mössbauer splittings were mostly 1.6 to 3 times too large."}, "notes": ["The gradients are for atoms at rest. Vzz is the tensor's principal value of largest size. A coupling is the size of eQVzz/h, for the isotope's tabulated quadrupole moment Q (Stone, IAEA, INDC(NDS)-0833, 2021). A site's number counts its element's sites in the structure's order.", "Spin–orbit coupling is left out, which can move the gradients at and beside Pu. In our tests it moved some heavy elements' by next to nothing, and Bi's in Bi₂Se₃ by over half.", "The gradients are those of the magnetic state, whose order, uneven filling of the orbitals or slight distortion can give a site a gradient or an asymmetry that the structure's symmetry forbids. Where it makes a site's atoms differ, the largest is given. An NQR line leaves out the hyperfine field of that order, which would split it.", "The remaining notes are on the crystal's structure and ground state.", "A partly filled 5f shell has several states in r²SCAN, and a calculation can end in one that is up to 0.1 eV per atom above the lowest, with another gap and another ranking of the magnetic orders. In our tests, r²SCAN's volumes for metals with moments on plutonium ran from 6% too small to 10% too large.", "The ground state's moments on plutonium are the spins alone, without the orbital moments that spin–orbit coupling brings. The real moments on plutonium, and their order, may be quite different, and in many such metals they vanish.", "DFT can miss strong correlation in the 5f bands of plutonium, so the real states at the Fermi level may be quite different.", "r²SCAN can give a metal moments that are too large, or that the real one lacks, and can choose the wrong order."], "caution": "Some of these results are doubtful; see the notes after them.", "structure": {"cell": {"a": 4.858, "c": 3.911}, "sites": [["Pu", "1a", 0, 0, 0], ["Ni", "2c", "1/3", "2/3", 0], ["Ni", "3g", 0.5, 0, 0.5]], "relaxed_in": "r²SCAN", "starting_structure": "a measured one from the Crystallography Open Database"}, "values": {"sites": {"Pu": {"Vzz_1e21_V_per_m2": null}, "Ni1": {"Vzz_1e21_V_per_m2": -2.79, "asymmetry": 0.0, "Vzz_axis": "along c", "isotope": "61Ni", "quadrupole_coupling_size_MHz": 10.9, "highest_NQR_line_MHz": 5.47}, "Ni2": {"Vzz_1e21_V_per_m2": -3.4, "asymmetry": 0.54, "Vzz_axis": "at right angles to c", "isotope": "61Ni", "quadrupole_coupling_size_MHz": 13.3, "highest_NQR_line_MHz": 6.98}}}, "ground_state": {"method": "r²SCAN", "program": "our DFT code", "energy_above_hull_meV_per_atom": 0, "magnetic_order": "ferrimagnetic"}, "notes_on_the_results": {"notes": ["In 10²¹ V/m², Vzz comes out as +20.0 (asymmetry 0.00) at Pu. That isn't given as a value, since the f shell may be partly filled, and this calculation can't be relied on for which of its orbitals are filled.", "By Löwdin's projections, Ni1's d orbitals hold 8.81 electrons, and dxy + dx²−y² − (dxz + dyz)/2 − dz² is +0.10, with z along the axis of Vzz; Ni2's d orbitals hold 8.80 electrons, and dxy + dx²−y² − (dxz + dyz)/2 − dz² is +0.06, with z along the axis of Vzz. These counts move charge from anions to cations, so they compare only between sites with like neighbours, and to about 0.03 electron. A positive imbalance makes Vzz more positive, but uneven p orbitals, which aren't counted, often outweigh it.", "The gradient at Ni1 and Ni2 is less sure than the known error says. In our repeats of gradients over 0.3 × 10²¹ V/m² that passed our other checks, our DFT code's and VASP's sizes differed by over a quarter at 17 of 48 sites of Ni and 12 of 44 of Ir, against 4% of all others."]}, "run_times": {"this_property": ["Our DFT code, r²SCAN single point with electric field gradients (6 atoms, 6,069 k-points, spin-polarised): 63 s on 16 vCPUs (AMD EPYC).", "Our DFT code, r²SCAN single point with electric field gradients (6 atoms, 2,704 k-points, spin-polarised): 1.9 min on 4 vCPUs (AMD EPYC).", "Our DFT code, r²SCAN single point (6 atoms, 1,300 k-points, spin-polarised): 68 s on 4 vCPUs (AMD EPYC).", "Together these used 29 vCPU-minutes."]}}